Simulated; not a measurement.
{"material": "amorphous SiO₂/largely crystalline HfO₂ with an oxide layer of 75% Nb and 25% Ga", "family": "dipole layers between amorphous silica and largely crystalline hafnia", "design": {"dopant": "Ga", "codopant": "Nb", "share": 75}, "added_cations_1e14_per_cm2": {"Ga": 1.81, "Nb": 5.44}, "method": "Learned potentials made this structure. NEP89 quenched the two films, and PET-MAD relaxed them, and then, with every mass set to 25 u, melted the middle of the stack at 5000 K, held it at 3200 K for 4.5 ps, cooled it to 1400 K in 9 ps and then to 100 K, and relaxed it. r²SCAN at 500 eV (PAW, Γ point, dipole correction) then relaxed it for up to 12 steps, towards 0.12 eV/Å. Atoms tagged 0 stayed where the potentials put them, and those tagged 2 moved as one body. The undoped stacks' and crystalline oxides' values were calculated beforehand in the DFT code, with the same PAW files. A threshold shift is the vacuum step of a blank, which is the same stack with a layer of HfO₂, less this stack's.", "check_against_measurements": "This method missed its check: for six elements, differences between mean shifts were 0.32 V off, where 0.25 was allowed and predicting no change gives 0.44. That supports a large change's direction, and not its size. The other quantities are unchecked. No measured shift was compared for Ga. No measured shift was compared for Nb.", "limits": "There is no silicon channel, gate metal or fixed charge, and the layer was put at the interface by hand. The potentials have no explicit long-range electrostatics. PET-MAD's energies favour large dipoles more than r²SCAN's do, so it probably exaggerates differences between layers. The slab's free faces can set its gap. The melt's height is fixed by an assumed volume for each oxide, which the added thickness mostly repeats.", "note": "This is one small glass. Its step scatters from glass to glass by 0.6 to 1.2 V, depending on the layer, so only the mean of many is a prediction. A state's shares are as the DFT code divides it among the atoms, and another division would give other shares.", "zero_of_the_shifts": "The blank only adds HfO₂ to HfO₂, which should shift nothing, yet its vacuum step lies 0.26 ± 0.05 V from that of the stack with no layer, for an unknown cause. So the zero of these shifts is unsure by about that much, and those from the blank were mostly more negative than the measured ones. This layer's mean shift is negative from the blank and positive from the stack with no layer, so the calculation doesn't show which way it moves a threshold.", "threshold_shift_of_all_cells_V": {"mean": -0.053, "standard_error": 0.064, "cells": 125, "mean_from_the_stack_with_no_layer": 0.201}, "r2SCAN": {"vacuum_step_hafnia_less_silica_eV": -1.548, "slab_gap_eV": 3.009, "highest_filled_state_shares": {"O": 0.95, "Si": 0.0, "Hf": 0.05, "Nb": 0.0, "Ga": 0.0}, "lowest_empty_state_shares": {"O": 0.31, "Si": 0.0, "Hf": 0.03, "Nb": 0.66, "Ga": 0.0}, "threshold_shift_V": -0.281, "largest_force_left_eV_per_angstrom": 0.093, "dopants": {"Ga": {"effective_coordination_number": 3.89, "oxygen_bond_angstrom": 1.837, "share_of_its_oxygens_on_Si": 0.57, "share_of_its_oxygens_on_Hf": 0.57}, "Nb": {"effective_coordination_number": 4.76, "oxygen_bond_angstrom": 1.933, "share_of_its_oxygens_on_Si": 0.16, "share_of_its_oxygens_on_Hf": 0.68}}, "Si_O_Si_bridges": 42, "oxygens_on_one_Si": 12, "O_O_bonds": 0}, "structure_from_the_learned_potentials": {"cell_angstrom": [10.5, 10.5, 29.0], "elements": "O O Si O O Si O O O O Si Si O Si O O Si Si Si O Si O O O Si Si O O O O Si Si O O O O Si O O O O O Si O Si Si O Si O O O O Si O O O O O O O O Si O Si Si Si O O Si O O O O O Hf O O O O O O Hf Hf Hf Hf O Hf Hf O O O O O O O Hf O Hf O O O O O O Hf O Hf Hf O O Hf O Hf O O O O O Hf Hf Hf O O Hf O O O Hf O O O Hf Hf O O Hf O O O O Hf Hf O O O O Nb Ga Nb O O Nb O O O O Nb O O O O Ga Nb O O Nb O O O O", "tags": "10011100110111100111001010010100011010000001010000110001011001111111010121122121211112211111222221211221122211222122111111112222111221221211222211111111111111111111111111", "positions_angstrom": [[8.343, 5.766, 13.309], [4.109, 6.675, 7.151], [1.584, 4.051, 7.674], [3.315, 8.644, 14.607], [6.988, 5.61, 11.0], [1.684, 4.241, 10.855], [2.352, 7.379, 5.398], [8.678, 5.124, 7.291], [3.7, 1.934, 9.841], [8.82, 3.525, 9.392], [1.629, 8.667, 6.118], [7.49, 4.828, 12.344], [9.081, 9.461, 11.862], [1.138, 9.378, 9.024], [3.65, 7.957, 11.816], [1.655, 8.47, 7.745], [7.398, 9.168, 8.207], [3.318, 6.385, 11.683], [2.903, 10.16, 14.02], [1.102, 2.775, 15.772], [3.836, 0.393, 5.976], [2.869, 3.189, 7.206], [3.663, 5.954, 13.196], [0.127, 3.354, 7.51], [9.978, 8.086, 15.628], [7.943, 5.652, 5.927], [7.91, 9.407, 5.107], [10.094, 9.651, 9.333], [6.96, 10.434, 7.287], [1.689, 8.701, 10.386], [5.672, 6.67, 7.571], [6.789, 10.482, 5.666], [5.194, 10.15, 5.426], [1.793, 0.361, 8.875], [6.955, 6.964, 17.106], [5.534, 3.272, 6.332], [9.031, 10.195, 10.447], [0.074, 8.82, 5.63], [6.182, 8.06, 8.267], [6.534, 6.389, 6.24], [7.602, 4.289, 5.055], [2.514, 9.981, 5.724], [3.943, 3.288, 5.977], [3.948, 9.917, 10.031], [9.007, 8.393, 5.833], [2.996, 9.246, 11.158], [3.984, 0.674, 7.582], [2.973, 6.073, 6.145], [8.116, 2.613, 6.958], [3.692, 1.853, 5.222], [0.284, 3.493, 11.215], [1.807, 4.281, 9.256], [9.042, 3.619, 7.806], [3.614, 4.779, 5.323], [7.008, 1.477, 5.022], [4.351, 5.915, 10.545], [8.846, 6.849, 5.28], [1.834, 5.805, 11.353], [2.009, 8.208, 17.694], [8.65, 8.45, 7.431], [5.913, 5.393, 8.539], [3.389, 0.606, 9.052], [9.235, 1.302, 10.684], [9.302, 2.916, 10.818], [4.294, 2.709, 11.114], [5.704, 5.148, 10.119], [8.704, 8.248, 14.628], [5.467, 3.599, 10.44], [7.038, 2.917, 5.792], [7.65, 9.774, 9.677], [1.665, 5.462, 6.896], [2.963, 3.533, 11.601], [0.353, 5.971, 23.972], [5.648, 9.31, 16.651], [2.528, 4.357, 19.821], [7.993, 7.712, 21.963], [5.272, 0.717, 22.158], [1.154, 3.964, 18.198], [8.037, 2.461, 23.917], [3.924, 9.383, 20.309], [0.347, 2.471, 23.977], [7.867, 6.215, 15.199], [2.834, 7.672, 19.809], [0.101, 0.956, 15.715], [5.378, 8.851, 14.854], [0.346, 9.474, 23.978], [6.745, 4.212, 23.545], [5.287, 9.558, 18.606], [6.725, 9.595, 19.906], [1.034, 0.871, 17.983], [6.647, 10.073, 13.721], [6.342, 5.652, 19.411], [7.993, 4.21, 21.959], [8.037, 9.458, 23.923], [5.272, 4.217, 22.155], [1.495, 7.722, 23.549], [0.022, 0.719, 22.161], [0.062, 9.48, 18.508], [2.743, 7.728, 21.962], [1.406, 9.44, 19.995], [6.4, 2.605, 20.15], [7.993, 0.709, 21.965], [5.272, 7.72, 22.157], [9.02, 2.551, 20.294], [2.407, 0.721, 19.876], [0.02, 7.722, 22.162], [4.157, 2.468, 22.444], [6.743, 7.713, 23.548], [1.834, 5.671, 16.394], [9.342, 0.676, 14.314], [1.493, 0.722, 23.552], [8.042, 5.956, 23.918], [9.408, 2.466, 22.446], [3.821, 2.574, 20.149], [5.596, 2.465, 23.972], [2.788, 9.473, 23.922], [1.4, 6.138, 19.538], [9.295, 0.323, 19.207], [7.697, 4.24, 19.871], [10.145, 5.931, 18.534], [10.299, 2.419, 18.709], [6.204, 4.98, 15.898], [3.937, 0.605, 18.589], [7.51, 0.883, 19.923], [2.744, 4.22, 21.959], [2.793, 5.972, 23.913], [2.791, 2.475, 23.92], [9.41, 5.966, 22.446], [4.535, 7.557, 18.498], [3.645, 4.113, 15.073], [3.86, 4.489, 18.227], [9.406, 9.469, 22.449], [6.742, 0.712, 23.549], [1.681, 0.231, 14.821], [5.6, 5.966, 23.969], [4.16, 5.969, 22.44], [9.213, 5.627, 20.276], [0.022, 4.217, 22.161], [1.295, 2.403, 20.135], [3.732, 5.95, 20.412], [1.498, 4.22, 23.547], [4.156, 9.469, 22.447], [5.595, 9.465, 23.975], [2.743, 0.726, 21.965], [9.091, 1.901, 16.939], [8.982, 4.166, 18.228], [5.581, 6.032, 17.78], [5.755, 1.264, 13.758], [2.427, 7.374, 16.074], [9.693, 7.805, 18.809], [6.308, 1.014, 18.187], [2.472, 3.712, 16.535], [3.733, 2.387, 17.003], [6.44, 3.569, 17.836], [2.666, 10.22, 12.418], [8.613, 4.293, 15.47], [4.95, 2.389, 18.53], [6.631, 2.183, 15.087], [8.254, 3.447, 11.94], [4.342, 0.285, 14.459], [9.568, 6.707, 16.413], [8.478, 9.804, 13.51], [4.93, 5.314, 14.414], [6.093, 4.455, 13.193], [10.121, 9.484, 16.477], [7.643, 3.071, 16.357], [4.972, 1.847, 12.269], [4.232, 6.683, 15.978], [0.92, 7.835, 14.945], [6.134, 7.057, 14.295]]}, "structure_after_r2SCAN": {"cell_angstrom": [10.5, 10.5, 29.0], "elements": "O O Si O O Si O O O O Si Si O Si O O Si Si Si O Si O O O Si Si O O O O Si Si O O O O Si O O O O O Si O Si Si O Si O O O O Si O O O O O O O O Si O Si Si Si O O Si O O O O O Hf O O O O O O Hf Hf Hf Hf O Hf Hf O O O O O O O Hf O Hf O O O O O O Hf O Hf Hf O O Hf O Hf O O O O O Hf Hf Hf O O Hf O O O Hf O O O Hf Hf O O Hf O O O O Hf Hf O O O O Nb Ga Nb O O Nb O O O O Nb O O O O Ga Nb O O Nb O O O O", "tags": "10011100110111100111001010010100011010000001010000110001011001111111010121122121211112211111222221211221122211222122111111112222111221221211222211111111111111111111111111", "positions_angstrom": [[8.44, 5.676, 13.282], [4.109, 6.675, 7.151], [1.584, 4.051, 7.674], [3.465, 8.479, 14.641], [7.047, 5.56, 10.986], [1.735, 4.156, 10.853], [2.352, 7.379, 5.398], [8.678, 5.124, 7.291], [3.815, 1.845, 9.845], [8.845, 3.487, 9.393], [1.629, 8.667, 6.118], [7.558, 4.762, 12.316], [9.153, 9.343, 11.792], [1.15, 9.369, 9.028], [3.624, 7.86, 11.825], [1.655, 8.47, 7.745], [7.398, 9.168, 8.207], [3.358, 6.281, 11.717], [3.02, 9.996, 14.066], [1.178, 2.599, 15.701], [3.836, 0.393, 5.976], [2.869, 3.189, 7.206], [3.746, 5.843, 13.222], [0.127, 3.354, 7.51], [10.088, 7.915, 15.581], [7.943, 5.652, 5.927], [7.91, 9.407, 5.107], [10.104, 9.661, 9.271], [6.96, 10.434, 7.287], [1.657, 8.682, 10.406], [5.672, 6.67, 7.571], [6.789, 10.482, 5.666], [5.194, 10.15, 5.426], [1.83, 0.342, 8.92], [7.056, 6.737, 17.187], [5.534, 3.272, 6.332], [9.058, 10.147, 10.418], [0.074, 8.82, 5.63], [6.182, 8.06, 8.267], [6.534, 6.389, 6.24], [7.602, 4.289, 5.055], [2.514, 9.981, 5.724], [3.943, 3.288, 5.977], [3.949, 9.82, 10.037], [9.007, 8.393, 5.833], [2.992, 9.162, 11.173], [3.984, 0.674, 7.582], [2.973, 6.073, 6.145], [8.116, 2.613, 6.958], [3.692, 1.853, 5.222], [0.344, 3.388, 11.197], [1.837, 4.262, 9.257], [9.042, 3.619, 7.806], [3.614, 4.779, 5.323], [7.008, 1.477, 5.022], [4.396, 5.837, 10.579], [8.846, 6.849, 5.28], [1.875, 5.7, 11.403], [2.029, 7.99, 17.685], [8.65, 8.45, 7.431], [5.913, 5.393, 8.539], [3.433, 0.538, 9.065], [9.258, 1.243, 10.696], [9.35, 2.853, 10.799], [4.381, 2.635, 11.112], [5.752, 5.102, 10.116], [8.827, 8.089, 14.571], [5.537, 3.547, 10.438], [7.038, 2.917, 5.792], [7.655, 9.765, 9.678], [1.665, 5.462, 6.896], [3.027, 3.441, 11.576], [0.252, 5.726, 23.958], [5.745, 9.072, 16.661], [2.477, 4.119, 19.795], [7.892, 7.467, 21.949], [5.171, 0.472, 22.144], [1.144, 3.716, 18.158], [7.936, 2.215, 23.904], [3.86, 9.153, 20.285], [0.246, 2.226, 23.963], [7.975, 6.048, 15.171], [2.786, 7.436, 19.787], [0.202, 0.782, 15.714], [5.527, 8.741, 14.833], [0.244, 9.229, 23.965], [6.644, 3.966, 23.531], [5.267, 9.326, 18.602], [6.678, 9.362, 19.916], [1.025, 0.655, 18.0], [6.791, 9.954, 13.711], [6.265, 5.394, 19.424], [7.892, 3.964, 21.946], [7.936, 9.212, 23.91], [5.171, 3.972, 22.141], [1.394, 7.477, 23.536], [-0.079, 0.474, 22.147], [0.008, 9.269, 18.495], [2.642, 7.483, 21.949], [1.346, 9.203, 19.973], [6.324, 2.366, 20.14], [7.892, 0.464, 21.951], [5.171, 7.475, 22.143], [8.949, 2.324, 20.269], [2.356, 0.486, 19.841], [-0.081, 7.476, 22.149], [4.056, 2.222, 22.43], [6.642, 7.467, 23.534], [1.917, 5.478, 16.376], [9.532, 0.489, 14.252], [1.392, 0.476, 23.539], [7.941, 5.711, 23.904], [9.307, 2.221, 22.433], [3.752, 2.322, 20.118], [5.495, 2.22, 23.958], [2.687, 9.228, 23.909], [1.334, 5.912, 19.498], [9.246, 0.113, 19.174], [7.623, 3.996, 19.858], [10.07, 5.743, 18.544], [10.268, 2.208, 18.707], [6.326, 4.788, 15.891], [3.902, 0.37, 18.553], [7.458, 0.653, 19.906], [2.642, 3.975, 21.945], [2.692, 5.727, 23.899], [2.69, 2.23, 23.907], [9.309, 5.721, 22.432], [4.522, 7.33, 18.487], [3.741, 3.943, 15.082], [3.825, 4.213, 18.222], [9.305, 9.224, 22.436], [6.641, 0.467, 23.536], [1.834, 0.022, 14.946], [5.498, 5.72, 23.955], [4.059, 5.723, 22.427], [9.133, 5.394, 20.261], [-0.079, 3.971, 22.147], [1.228, 2.174, 20.143], [3.652, 5.711, 20.391], [1.397, 3.974, 23.534], [4.055, 9.224, 22.434], [5.494, 9.22, 23.962], [2.642, 0.481, 21.952], [9.15, 1.726, 16.889], [8.919, 3.954, 18.196], [5.624, 5.844, 17.755], [5.874, 1.135, 13.72], [2.513, 7.182, 16.075], [9.618, 7.606, 18.805], [6.276, 0.765, 18.187], [2.523, 3.521, 16.514], [3.762, 2.147, 16.928], [6.412, 3.307, 17.805], [2.715, 10.108, 12.474], [8.717, 4.146, 15.454], [4.91, 2.147, 18.502], [6.768, 2.024, 15.058], [8.313, 3.379, 11.928], [4.471, 0.14, 14.43], [9.658, 6.552, 16.379], [8.615, 9.65, 13.463], [5.004, 5.174, 14.436], [6.186, 4.377, 13.187], [10.198, 9.292, 16.453], [7.712, 2.942, 16.349], [5.061, 1.783, 12.277], [4.32, 6.441, 16.01], [1.039, 7.65, 14.921], [6.223, 6.91, 14.345]]}, "run_times": ["melt and quench of 2 cells with the learned potential PET-MAD, 64 runs (170 atoms): 2,083 to 6,668 s each on 4 vCPUs (AMD EPYC, Intel Xeon).", "r²SCAN relaxation, 128 runs (170 atoms): 102 to 1,479 s each on 16 vCPUs (AMD EPYC, Intel Xeon).", "HSE06 single point, 4 runs (170 atoms): 487 to 857 s each on 16 vCPUs (AMD EPYC, Intel Xeon)."]}